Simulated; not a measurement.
{"material": "amorphous HfAl₂O₅", "defect": "As in place of Hf", "method": "These results are calculated by density functional theory, in the hybrid HSE06 unless a key names another functional. The film is modelled by 6 periodic cells, with no surface, which were chosen from 8 for a low energy and a wide gap. First the learned potential PET-MAD-S 1.6 quenched them from the melt at about 70 K/ps, with springs to keep hot anions from pairing. r²SCAN then aged each by keeping whichever of over 100 local disturbances lowered it, and r²SCAN+rVV10 relaxed it to zero stress. Plain r²SCAN then relaxed its atoms once more. Each site is a random Hf atom of a cell. The film only relaxes about the defect, and isn't melted or annealed with it, so an impurity that was there during growth may be bonded otherwise. Our plane-wave PAW DFT code relaxed each charge at fixed volume and spin, first in r²SCAN (500 eV) from distorted starts and from the neighbouring charges' structures, and then in HSE06 (450 eV) from the best of those, at the k-point (¼, ¼, ¼), with Γ too for the band edges. Spin–orbit coupling and zero-point motion are left out. Charged cells have Kumagai and Oba's correction, and vertical levels that of Gake et al., both in our own code, with the film's dielectric constants from perturbation theory in r²SCAN, at Γ in one to three of its cells.", "known_error": "In our tests, mostly on vacancies, H and main-group guests in oxides and nitrides, a site's thermodynamic level in HSE06 moved by 0.05 eV in VASP at the same structures (root mean square), by 0.2 in a cell four times as large, and by 0.2 with 60% more starts, which moved a mean of six sites by 0.1. Most hardly moved, and a few by 1 eV or more. Those starts moved HSE06's vertical levels by 0.4 eV, and formation energies in both HSE06 and r²SCAN by 0.2, apart from two sites in Si₃N₄. Where we compared them, HSE06's gaps of such cells lay from about 1.5 eV under measured ones (SiO₂ and AlN) to about 1 over (Nb₂O₅), so whether a level near an edge is in a real film's gap isn't settled.", "check_against_measurements": "In HSE06, eleven vertical levels in amorphous oxides were 0.9 eV from measured absorption, photoemission and detrapping energies (root mean square), which misses our bar of 0.6, though an absorption also has the attraction that these leave out. The error in a change was 1.2 eV, against 2.1 for predicting none. HSE06's thermodynamic levels in two silicate glasses failed against redox potentials in melts: under 80% of pairs were in order, and changes were worse than predicting none. A melt compensates each charge and these cells don't, and the errors follow the defect's charge, by about 1 eV for each unit.", "definitions": "A level is the Fermi level at which two relaxed charges are equal in energy, whatever barrier lies between them. A vertical level keeps the atoms of its first charge, and has no attraction between electron and hole. Each method's edges are its own highest filled and lowest empty levels of the same cell with nothing added. They can be tail states, and they and the film's own traps can lie on the miscoordinated atoms that a fast quench leaves. U is the level at which a charge gains an electron less that at which it loses one. It is given only at sites where every carrier is on or beside the defect, and the spin on the As changes in both steps with no bond between anions made or broken, so its mean needn't be the difference of the mean levels. A carrier counts as spread if under about half of it lies in a sphere of 15 atoms' volume. So small a cell can't hold a shallow, hydrogen-like state. A state with no unpaired electron is spin-restricted. Each method has its own state of each charge, which is the lowest that it found, except that one with a spread carrier has to be 0.7 eV lower to count, and one with a carrier trapped elsewhere 0.5 eV. Charges that weren't tried can be lower, as the film itself can trap further carriers. A bond is any contact within 0.45 Å of the covalent radii's sum that no third atom bridges at over 80°. Formation energies have the Fermi level at the method's own valence edge, and exchange atoms with black As and hcp Hf. They leave out what the glass itself gained, where undoing the defect shows a gain. If the As held all the change, its formal valence would be the charge plus 4.", "charges_tried": ["+1", "0", "−1"], "sites": 6, "levels": [{"charges": "+1/0", "above_valence_edge_in_hse06_ev": {"mean": 3.02, "standard_deviation": 0.41, "sites": 6}, "below_conduction_edge_in_hse06_ev": {"mean": 2.71, "standard_deviation": 0.47, "sites": 6}, "above_valence_edge_by_site_in_hse06_ev": [3.0, 2.39, 3.29, 2.97, 3.59, 2.87], "above_valence_edge_in_r2scan_ev": {"mean": 2.05, "standard_deviation": 0.37, "sites": 6}}, {"charges": "0/−1", "above_valence_edge_in_hse06_ev": {"mean": 2.14, "standard_deviation": 0.29, "sites": 6}, "below_conduction_edge_in_hse06_ev": {"mean": 3.59, "standard_deviation": 0.27, "sites": 6}, "above_valence_edge_by_site_in_hse06_ev": [2.17, 2.13, 2.67, 1.92, 2.16, 1.82], "above_valence_edge_in_r2scan_ev": {"mean": 1.37, "standard_deviation": 0.29, "sites": 6}}, {"charges": "+1/−1", "above_valence_edge_in_hse06_ev": {"mean": 2.58, "standard_deviation": 0.29, "sites": 6}, "below_conduction_edge_in_hse06_ev": {"mean": 3.15, "standard_deviation": 0.33, "sites": 6}, "above_valence_edge_by_site_in_hse06_ev": [2.58, 2.26, 2.98, 2.44, 2.88, 2.34], "above_valence_edge_in_r2scan_ev": {"mean": 1.71, "standard_deviation": 0.27, "sites": 6}}], "vertical_levels": [{"from_charge": "+1", "to_charge": "0", "above_valence_edge_in_hse06_ev": {"mean": 5.19, "standard_deviation": 0.44, "sites": 6}, "below_conduction_edge_in_hse06_ev": {"mean": 0.54, "standard_deviation": 0.5, "sites": 6}, "above_valence_edge_by_site_in_hse06_ev": [5.33, 4.48, 5.19, 5.23, 5.84, 5.09], "notes_on_hse06": ["At 1 of the 6 sites it lies within the conduction band."]}, {"from_charge": "0", "to_charge": "+1", "above_valence_edge_in_hse06_ev": {"mean": 0.84, "standard_deviation": 0.35, "sites": 6}, "below_conduction_edge_in_hse06_ev": {"mean": 4.89, "standard_deviation": 0.36, "sites": 6}, "above_valence_edge_by_site_in_hse06_ev": [0.81, 0.65, 1.51, 0.57, 0.88, 0.63]}, {"from_charge": "0", "to_charge": "−1", "above_valence_edge_in_hse06_ev": {"mean": 3.87, "standard_deviation": 0.29, "sites": 6}, "below_conduction_edge_in_hse06_ev": {"mean": 1.86, "standard_deviation": 0.3, "sites": 6}, "above_valence_edge_by_site_in_hse06_ev": [3.96, 3.62, 4.36, 3.58, 3.95, 3.74]}, {"from_charge": "−1", "to_charge": "0", "above_valence_edge_in_hse06_ev": {"mean": 0.59, "standard_deviation": 0.33, "sites": 6}, "below_conduction_edge_in_hse06_ev": {"mean": 5.14, "standard_deviation": 0.41, "sites": 6}, "above_valence_edge_by_site_in_hse06_ev": [0.32, 0.32, 1.16, 0.59, 0.76, 0.4]}], "u_by_charge_in_hse06_ev": {"0": {"mean": -0.87, "standard_deviation": 0.4, "sites": 6}}, "states_in_hse06": [{"charge": "+1", "sites_where_it_is_the_lowest_of_the_charges_tried_somewhere_in_the_gap": 6, "sites_by_unpaired_electrons": {"0": 6}, "bonds_of_the_added_As": {"O": {"mean_number": 5.2, "mean_length_angstrom": 1.81}}, "formation_energy_in_r2scan_ev": {"mean": 6.74, "standard_deviation": 0.65, "sites": 6}}, {"charge": "0", "sites_by_where_its_carriers_lie": {"on or beside the defect": 6}, "sites_where_it_is_the_lowest_of_the_charges_tried_somewhere_in_the_gap": 0, "sites_by_unpaired_electrons": {"1": 6}, "sites_by_element_with_most_spin": {"As": 6}, "spin_on_the_added_As_where_the_state_has_unpaired_electrons": {"mean": 0.34, "standard_deviation": 0.02, "sites": 6}, "bonds_of_the_added_As": {"O": {"mean_number": 4.2, "mean_length_angstrom": 1.89}}, "formation_energy_in_r2scan_ev": {"mean": 8.79, "standard_deviation": 0.38, "sites": 6}}, {"charge": "−1", "sites_by_where_its_carriers_lie": {"on or beside the defect": 6}, "sites_where_it_is_the_lowest_of_the_charges_tried_somewhere_in_the_gap": 6, "sites_by_unpaired_electrons": {"0": 6}, "bonds_of_the_added_As": {"O": {"mean_number": 3.3, "mean_length_angstrom": 1.92}, "Hf": {"mean_number": 0.2, "mean_length_angstrom": 3.26}}, "formation_energy_in_r2scan_ev": {"mean": 10.16, "standard_deviation": 0.43, "sites": 6}}], "film": {"cells": 6, "atoms_in_a_cell": {"Al": 28, "Hf": 14, "O": 70}, "atoms_of_all_its_cells_by_number_of_bonds_in_r2scan": {"Al": {"4": 67, "5": 84, "6": 17}, "Hf": {"5": 4, "6": 35, "7": 39, "8": 6}, "O": {"2": 12, "3": 315, "4": 93}}, "density_in_r2scan_rvv10_g_per_cm3": 5.79, "static_dielectric_constant_in_r2scan": 13.41, "electronic_dielectric_constant_in_r2scan": 3.41, "gap_in_hse06_ev": 5.73, "gap_in_r2scan_ev": 4.59, "cells_found_to_trap_one_hole_stably_with_nothing_added_in_hse06": "6 of 6", "level_of_that_hole_above_valence_edge_in_hse06_ev": {"mean": 0.83, "standard_deviation": 0.22, "sites": 6}, "cells_found_to_trap_one_electron_stably_with_nothing_added_in_hse06": "6 of 6", "level_of_that_electron_above_valence_edge_in_hse06_ev": {"mean": 5.22, "standard_deviation": 0.3, "sites": 6}}, "run_times": ["a batch of r²SCAN relaxations in our DFT code, 70 runs (112 atoms): 14 to 1,105 s each on 16 vCPUs (AMD EPYC, Intel Xeon).", "a batch of r²SCAN single points in our DFT code, 6 runs (112 atoms): 10 to 14 s each on 16 vCPUs (AMD EPYC).", "a batch of HSE06 relaxations in our DFT code, 30 runs (112 atoms): 80 to 355 s each on 16 vCPUs (AMD EPYC, Intel Xeon).", "a batch of HSE06 single points in our DFT code, 12 runs (112 atoms): 27 to 800 s each on 16 vCPUs (AMD EPYC)."]}